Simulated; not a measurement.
{"material": "amorphous SiO₂/largely crystalline HfO₂ with an oxide layer of 75% Ba and 25% B", "family": "dipole layers between amorphous silica and largely crystalline hafnia", "design": {"dopant": "B", "codopant": "Ba", "share": 75}, "added_cations_1e14_per_cm2": {"B": 1.81, "Ba": 5.44}, "method": "Learned potentials made this structure. NEP89 quenched the two films, and PET-MAD relaxed them, and then, with every mass set to 25 u, melted the middle of the stack at 5000 K, held it at 3200 K for 4.5 ps, cooled it to 1400 K in 9 ps and then to 100 K, and relaxed it. r²SCAN at 500 eV (PAW, Γ point, dipole correction) then relaxed it for up to 12 steps, towards 0.12 eV/Å. Atoms tagged 0 stayed where the potentials put them, and those tagged 2 moved as one body. The undoped stacks' and crystalline oxides' values were calculated beforehand in the DFT code, with the same PAW files. A threshold shift is the vacuum step of a blank, which is the same stack with a layer of HfO₂, less this stack's.", "check_against_measurements": "This method missed its check: for six elements, differences between mean shifts were 0.32 V off, where 0.25 was allowed and predicting no change gives 0.44. That supports a large change's direction, and not its size. The other quantities are unchecked. No measured shift was compared for B. No measured shift was compared for Ba.", "limits": "There is no silicon channel, gate metal or fixed charge, and the layer was put at the interface by hand. The potentials have no explicit long-range electrostatics. PET-MAD's energies favour large dipoles more than r²SCAN's do, so it probably exaggerates differences between layers. The slab's free faces can set its gap. The melt's height is fixed by an assumed volume for each oxide, which the added thickness mostly repeats.", "note": "This is one small glass. Its step scatters from glass to glass by 0.6 to 1.2 V, depending on the layer, so only the mean of many is a prediction. A state's shares are as the DFT code divides it among the atoms, and another division would give other shares.", "zero_of_the_shifts": "The blank only adds HfO₂ to HfO₂, which should shift nothing, yet its vacuum step lies 0.26 ± 0.05 V from that of the stack with no layer, for an unknown cause. So the zero of these shifts is unsure by about that much, and those from the blank were mostly more negative than the measured ones.", "threshold_shift_of_all_cells_V": {"mean": -1.201, "standard_error": 0.093, "cells": 127, "mean_from_the_stack_with_no_layer": -0.94}, "r2SCAN": {"vacuum_step_hafnia_less_silica_eV": -0.607, "slab_gap_eV": 4.248, "highest_filled_state_shares": {"O": 0.96, "Si": 0.0, "Hf": 0.04, "B": 0.0, "Ba": 0.0}, "lowest_empty_state_shares": {"O": 0.4, "Si": 0.0, "Hf": 0.59, "B": 0.0, "Ba": 0.01}, "threshold_shift_V": -0.788, "largest_force_left_eV_per_angstrom": 0.095, "dopants": {"B": {"effective_coordination_number": 2.97, "oxygen_bond_angstrom": 1.375, "share_of_its_oxygens_on_Si": 0.17, "share_of_its_oxygens_on_Hf": 0.5}, "Ba": {"effective_coordination_number": 5.91, "oxygen_bond_angstrom": 2.733, "share_of_its_oxygens_on_Si": 0.35, "share_of_its_oxygens_on_Hf": 0.61}}, "Si_O_Si_bridges": 46, "oxygens_on_one_Si": 5, "O_O_bonds": 0}, "structure_from_the_learned_potentials": {"cell_angstrom": [10.5, 10.5, 30.0], "elements": "O O Si O Si O O O O O Si Si O O O O O O O Si O O Si O O O O O Si O O O O Si O Si O Si O O Si O O O Si O O O Si O Si Si Si Si Si O O O O O O O O O Si Si Si Si O Si O Si O O O Hf O O O O O O O Hf Hf O O O O O Hf Hf O O O O O O Hf Hf O O Hf O Hf O O Hf Hf O Hf Hf O O Hf O Hf O O Hf O O O O O O Hf O Hf O O Hf O O O Hf O Hf Hf O O Hf Hf O O B O B Ba Ba O Ba O O Ba O O O Ba Ba O", "tags": "11101100100001111100010011001010101110101001101101000000001100000111111121221212111222211121221111211111122112211222122221212222112211121122211211111111111111111", "positions_angstrom": [[0.685, 1.876, 12.914], [10.196, 4.47, 9.764], [1.281, 0.686, 9.563], [2.556, 7.418, 8.956], [10.098, 1.282, 13.985], [6.043, 2.265, 12.94], [2.048, 0.667, 8.129], [3.734, 3.728, 6.196], [1.189, 9.634, 10.08], [0.396, 8.59, 7.912], [4.088, 7.032, 8.606], [5.14, 9.681, 7.077], [4.251, 5.845, 7.518], [2.511, 3.517, 11.851], [7.198, 9.304, 13.016], [7.959, 3.97, 12.621], [0.299, 7.294, 10.273], [1.046, 5.644, 12.307], [7.866, 5.01, 7.807], [4.957, 4.532, 6.88], [5.914, 10.472, 8.278], [8.321, 10.418, 9.435], [1.022, 4.642, 8.769], [4.654, 8.32, 7.816], [3.316, 1.494, 13.26], [6.461, 8.966, 10.486], [7.579, 8.41, 8.107], [7.849, 2.363, 8.546], [7.61, 2.39, 12.514], [9.134, 9.117, 6.035], [8.528, 1.678, 13.64], [1.551, 3.405, 7.858], [7.209, 4.334, 10.159], [1.189, 8.236, 9.26], [7.728, 5.12, 15.619], [0.302, 5.694, 10.785], [5.053, 0.045, 12.127], [7.139, 3.821, 8.626], [3.828, 5.697, 12.29], [9.204, 5.132, 5.664], [2.493, 4.889, 12.682], [6.347, 9.361, 6.001], [3.873, 10.435, 6.404], [1.854, 5.277, 9.975], [5.961, 9.212, 12.03], [7.524, 7.031, 5.92], [6.508, 6.051, 11.924], [10.328, 1.445, 9.507], [2.306, 0.413, 6.546], [2.167, 1.312, 10.756], [7.704, 5.474, 6.258], [7.001, 9.549, 9.102], [0.225, 5.644, 6.051], [2.143, 3.384, 6.316], [7.676, 8.526, 6.482], [5.615, 3.677, 8.097], [6.231, 4.824, 5.852], [2.024, 1.841, 5.812], [4.84, 6.615, 9.97], [8.128, 1.831, 11.1], [0.423, 7.21, 5.595], [0.58, 5.734, 7.645], [1.295, 9.807, 5.88], [1.266, 4.502, 5.487], [0.193, 8.676, 6.32], [4.992, 6.555, 11.588], [7.741, 5.109, 11.462], [8.698, 1.466, 9.622], [9.161, 5.905, 11.499], [4.926, 1.098, 13.347], [5.217, 0.679, 14.868], [2.167, 2.007, 12.209], [9.22, 6.877, 22.679], [2.24, 10.4, 18.944], [7.471, 9.63, 24.452], [5.723, 8.341, 24.072], [4.104, 0.269, 20.833], [2.225, 4.357, 22.489], [7.426, 5.589, 20.901], [3.974, 1.947, 24.511], [0.404, 3.964, 19.012], [5.659, 8.097, 18.58], [2.886, 5.296, 18.14], [9.227, 3.098, 24.077], [0.472, 0.513, 22.978], [5.728, 4.349, 22.492], [0.476, 1.947, 24.506], [5.78, 5.455, 18.636], [0.458, 9.045, 20.457], [7.346, 0.545, 20.9], [9.221, 8.342, 24.071], [9.068, 8.169, 20.505], [3.968, 9.631, 24.447], [7.472, 7.19, 24.499], [10.316, 1.255, 19.603], [3.462, 7.722, 16.675], [4.083, 5.586, 20.849], [9.246, 6.613, 19.33], [7.472, 5.758, 22.972], [5.788, 9.794, 20.156], [7.112, 8.266, 20.746], [2.381, 4.493, 14.236], [5.766, 6.722, 20.204], [2.768, 3.129, 19.979], [2.614, 9.088, 20.48], [3.97, 7.192, 24.498], [3.972, 4.387, 24.444], [2.257, 5.113, 20.092], [0.251, 9.92, 18.597], [0.468, 9.632, 24.443], [3.971, 5.76, 22.972], [1.798, 7.077, 17.5], [8.09, 3.181, 19.448], [7.476, 1.945, 24.513], [3.973, 0.513, 22.984], [0.474, 4.388, 24.44], [9.224, 4.781, 20.144], [5.726, 9.6, 22.494], [2.223, 6.88, 22.674], [5.727, 3.095, 24.079], [2.225, 1.627, 22.69], [10.178, 10.232, 14.24], [5.722, 6.874, 22.682], [4.635, 4.902, 16.106], [2.22, 9.603, 22.489], [9.225, 4.352, 22.489], [2.225, 3.099, 24.075], [5.726, 1.624, 22.697], [5.156, 6.646, 17.156], [8.797, 9.548, 18.992], [9.223, 1.628, 22.693], [7.474, 0.51, 22.986], [0.466, 5.591, 20.954], [8.63, 7.154, 14.687], [0.66, 8.657, 17.141], [2.221, 8.344, 24.068], [4.378, 8.236, 20.683], [8.207, 1.211, 19.202], [0.472, 5.762, 22.967], [7.477, 4.386, 24.447], [9.216, 9.603, 22.492], [1.444, 2.308, 18.806], [2.748, 4.38, 16.262], [0.473, 7.192, 24.494], [6.586, 7.203, 15.897], [7.668, 6.459, 15.373], [4.895, 8.009, 12.274], [9.977, 1.524, 16.544], [5.358, 3.09, 20.268], [10.008, 4.918, 14.465], [2.129, 7.305, 19.487], [3.028, 10.443, 16.272], [8.714, 1.386, 17.035], [2.591, 2.584, 17.084], [7.616, 9.558, 15.595], [6.299, 0.671, 18.608], [1.133, 5.633, 16.308], [10.266, 2.209, 15.356], [6.5, 3.112, 16.235], [9.479, 8.467, 12.448], [0.555, 0.961, 17.159]]}, "structure_after_r2SCAN": {"cell_angstrom": [10.5, 10.5, 30.0], "elements": "O O Si O Si O O O O O Si Si O O O O O O O Si O O Si O O O O O Si O O O O Si O Si O Si O O Si O O O Si O O O Si O Si Si Si Si Si O O O O O O O O O Si Si Si Si O Si O Si O O O Hf O O O O O O O Hf Hf O O O O O Hf Hf O O O O O O Hf Hf O O Hf O Hf O O Hf Hf O Hf Hf O O Hf O Hf O O Hf O O O O O O Hf O Hf O O Hf O O O Hf O Hf Hf O O Hf Hf O O B O B Ba Ba O Ba O O Ba O O O Ba Ba O", "tags": "11101100100001111100010011001010101110101001101101000000001100000111111121221212111222211121221111211111122112211222122221212222112211121122211211111111111111111", "positions_angstrom": [[0.719, 2.035, 12.84], [10.205, 4.462, 9.764], [1.284, 0.686, 9.556], [2.556, 7.418, 8.956], [10.182, 1.407, 13.939], [6.074, 2.249, 12.851], [2.048, 0.667, 8.129], [3.734, 3.728, 6.196], [1.204, 9.637, 10.077], [0.396, 8.59, 7.912], [4.088, 7.032, 8.606], [5.14, 9.681, 7.077], [4.251, 5.845, 7.518], [2.632, 3.556, 11.78], [7.236, 9.447, 12.94], [7.995, 3.978, 12.632], [0.298, 7.302, 10.266], [1.072, 5.635, 12.277], [7.866, 5.01, 7.807], [4.957, 4.532, 6.88], [5.914, 10.472, 8.278], [8.313, 10.425, 9.438], [1.022, 4.642, 8.769], [4.654, 8.32, 7.816], [3.336, 1.513, 13.204], [6.464, 8.931, 10.459], [7.579, 8.41, 8.107], [7.849, 2.363, 8.546], [7.648, 2.397, 12.509], [9.134, 9.117, 6.035], [8.581, 1.642, 13.598], [1.551, 3.405, 7.858], [7.224, 4.335, 10.159], [1.189, 8.236, 9.26], [7.954, 5.474, 15.762], [0.297, 5.704, 10.778], [5.035, 0.075, 11.992], [7.139, 3.821, 8.626], [3.846, 5.776, 12.26], [9.204, 5.132, 5.664], [2.543, 4.921, 12.619], [6.347, 9.361, 6.001], [3.873, 10.435, 6.404], [1.86, 5.292, 9.955], [5.983, 9.264, 11.991], [7.524, 7.031, 5.92], [6.538, 6.06, 11.917], [10.332, 1.434, 9.475], [2.306, 0.413, 6.546], [2.173, 1.337, 10.724], [7.704, 5.474, 6.258], [7.001, 9.549, 9.102], [0.225, 5.644, 6.051], [2.143, 3.384, 6.316], [7.676, 8.526, 6.482], [5.615, 3.677, 8.097], [6.231, 4.824, 5.852], [2.024, 1.841, 5.812], [4.862, 6.65, 9.964], [8.188, 1.86, 11.092], [0.423, 7.21, 5.595], [0.58, 5.734, 7.645], [1.295, 9.807, 5.88], [1.266, 4.502, 5.487], [0.193, 8.676, 6.32], [5.04, 6.6, 11.582], [7.764, 5.11, 11.467], [8.706, 1.47, 9.616], [9.178, 5.917, 11.489], [4.953, 1.097, 13.251], [5.227, 0.582, 14.735], [2.212, 2.072, 12.153], [9.456, 7.006, 22.679], [2.458, 10.63, 18.883], [7.706, 9.759, 24.452], [5.959, 8.47, 24.072], [4.33, 0.462, 20.829], [2.46, 4.486, 22.489], [7.626, 5.752, 20.885], [4.21, 2.076, 24.511], [0.462, 4.252, 18.796], [5.902, 8.333, 18.582], [3.043, 5.578, 18.067], [9.462, 3.227, 24.077], [0.708, 0.642, 22.978], [5.964, 4.478, 22.492], [0.712, 2.076, 24.506], [5.976, 5.693, 18.547], [0.696, 9.356, 20.462], [7.593, 0.702, 20.908], [9.457, 8.471, 24.071], [9.295, 8.462, 20.517], [4.203, 9.76, 24.446], [7.707, 7.318, 24.499], [10.498, 1.55, 19.534], [3.645, 8.068, 16.679], [4.319, 5.756, 20.828], [9.477, 6.87, 19.393], [7.708, 5.887, 22.972], [6.017, 9.961, 20.14], [7.339, 8.442, 20.735], [2.466, 4.533, 14.173], [6.002, 6.899, 20.181], [2.889, 3.417, 19.86], [2.84, 9.345, 20.436], [4.205, 7.32, 24.498], [4.208, 4.516, 24.444], [2.503, 5.416, 20.038], [0.476, 10.208, 18.585], [0.704, 9.762, 24.443], [4.206, 5.889, 22.972], [1.988, 7.364, 17.456], [8.203, 3.421, 19.379], [7.712, 2.074, 24.513], [4.209, 0.642, 22.984], [0.71, 4.517, 24.44], [9.432, 5.01, 20.111], [5.962, 9.729, 22.494], [2.459, 7.009, 22.674], [5.962, 3.224, 24.079], [2.461, 1.756, 22.69], [10.404, 10.379, 14.238], [5.958, 7.003, 22.682], [4.813, 5.257, 16.036], [2.456, 9.732, 22.488], [9.46, 4.481, 22.489], [2.461, 3.228, 24.075], [5.961, 1.753, 22.697], [5.325, 6.983, 17.118], [9.028, 9.796, 18.992], [9.459, 1.757, 22.693], [7.71, 0.639, 22.985], [0.701, 5.685, 20.937], [8.778, 7.413, 14.614], [0.862, 8.948, 17.112], [2.457, 8.472, 24.068], [4.586, 8.418, 20.641], [8.396, 1.438, 19.218], [0.707, 5.891, 22.967], [7.713, 4.515, 24.447], [9.452, 9.732, 22.492], [1.557, 2.654, 18.661], [2.948, 4.679, 16.158], [0.708, 7.321, 24.494], [6.751, 7.532, 15.861], [7.849, 6.781, 15.384], [4.96, 8.04, 12.3], [10.053, 1.755, 16.501], [5.442, 3.158, 20.351], [10.127, 5.101, 14.514], [2.307, 7.547, 19.47], [2.9, 10.675, 15.964], [8.813, 1.644, 17.034], [2.718, 2.891, 16.96], [7.602, 9.931, 15.501], [6.489, 0.9, 18.653], [1.389, 5.998, 16.146], [10.293, 2.39, 15.271], [6.758, 3.689, 16.86], [9.534, 8.575, 12.454], [0.663, 1.235, 17.096]]}, "run_times": ["melt and quench of 2 cells with the learned potential PET-MAD, 64 runs (161 atoms): 2,412 to 5,776 s each on 4 vCPUs (AMD EPYC, Intel Xeon).", "r²SCAN relaxation, 127 runs (161 atoms): 145 to 1,361 s each on 16 vCPUs (AMD EPYC, Intel Xeon).", "HSE06 single point, 4 runs (161 atoms): 415 to 1,049 s each on 16 vCPUs (AMD EPYC, Intel Xeon)."]}